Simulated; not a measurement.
{"formula": "ZnSnTeO6", "space_group": "P321", "property": "Seebeck coefficient against doping and temperature", "of": {"carriers": "electrons"}, "method": {"name": "Boltzmann equation at a constant relaxation time, on HSE06's bands with spin–orbit coupling, as our own script fitted them to its levels and r²SCAN's", "program": "The DFT code and BoltzTraP2 26.3.1", "known_error": "In our only tests with gaps over 1 eV in r²SCAN, on three oxides and TiCoSb, whose gaps reach 2.2 eV, it fell short of all 14 measured coefficients, typically by a third."}, "notes": ["BoltzTraP2 interpolated the bands from 51 k-points that symmetry leaves distinct, and misses further points near the edges by about 5 meV.", "Each mass is that of one parabolic band with as many electrons and the same conductivity or Seebeck coefficient.", "The values without an axis are for grains of all orientations side by side.", "While one sign of carrier conducts, the coefficient depends on how the relaxation time changes with energy, and not on its length. The second set of values has scattering in proportion to the density of states, which in doped crystals missed measurements by more, nearly always falling short, and sometimes had the wrong sign.", "The highest power factor is sought among the dopings of 10¹⁷ to 10²¹ per cm³ that give the coefficient the carriers' own sign, and leave the Fermi level within 0.5 eV of the gap.", "Doping only moves the Fermi level in the static crystal's bands, which is crude at 10²¹ per cm³. Phonon drag and polarons are left out, and whether the crystal can be so doped or so heated isn't calculated.", "The remaining notes are on the crystal's structure and ground state.", "The gap of an oxide of Zn, Cd, In or tetravalent Sn in r²SCAN is often half the real one."], "caution": "Some of these results are doubtful; see the notes after them.", "values": {"net_doping_per_cm3": [1e+18, 1e+19, 1e+20, 1e+21], "seebeck_coefficient_microvolt_per_K": {"300 K": [-328, -148, -39, null], "600 K": [-418, -226, -77, null], "900 K": [-472, -277, -111, null]}, "seebeck_coefficient_with_scattering_by_density_of_states_microvolt_per_K": {"300 K": [-280, -110, -21, null], "600 K": [-369, -181, -46, null], "900 K": [-420, -228, -71, null]}, "seebeck_coefficient_by_axis_microvolt_per_K": {"a": {"300 K": [-329, -148, -39, null], "600 K": [-418, -227, -77, null], "900 K": [-472, -278, -111, null]}, "c": {"300 K": [-328, -147, -40, null], "600 K": [-418, -226, -78, null], "900 K": [-472, -277, -110, null]}}, "conductivity_over_relaxation_time_1e18_per_ohm_m_s": {"300 K": [0.1, 0.99, 9.0, null], "600 K": [0.097, 0.96, 8.8, null], "900 K": [0.094, 0.93, 8.7, null]}, "conductivity_over_relaxation_time_by_axis_1e18_per_ohm_m_s": {"a": {"300 K": [0.11, 1.0, 9.5, null], "600 K": [0.1, 1.0, 9.3, null], "900 K": [0.099, 0.98, 9.2, null]}, "c": {"300 K": [0.089, 0.88, 7.9, null], "600 K": [0.086, 0.85, 7.8, null], "900 K": [0.083, 0.82, 7.7, null]}}, "fermi_level_above_the_conduction_band_bottom_eV": {"300 K": [-0.03, 0.05, 0.27, null], "600 K": [-0.12, 0.01, 0.26, null], "900 K": [-0.23, -0.04, 0.24, null]}, "conductivity_mass_in_electron_masses": {"300 K": [0.28, 0.28, 0.31, null], "600 K": [0.29, 0.29, 0.32, null], "900 K": [0.3, 0.3, 0.32, null]}, "seebeck_mass_in_electron_masses": {"300 K": [0.28, 0.28, 0.28, null], "600 K": [0.28, 0.28, 0.29, null], "900 K": [0.28, 0.28, 0.29, null]}, "highest_power_factor_over_relaxation_time_1e10_W_per_m_K2_s": {"300 K": 2.2, "600 K": 6.0, "900 K": 11}, "doping_at_that_power_factor_per_cm3": {"300 K": 1e+19, "600 K": 4e+19, "900 K": 7e+19}, "seebeck_coefficient_at_that_power_factor_microvolt_per_K": {"300 K": -130, "600 K": -134, "900 K": -132}, "gap_of_these_bands_eV": 3.42}, "structure": {"cell": {"a": 8.767, "c": 4.685}, "sites": [["Zn", "3e", 0.3701, 0, 0], ["Sn", "3f", 0.6986, 0, 0.5], ["Te", "1a", 0, 0, 0], ["Te", "2d", "1/3", "2/3", 0.4872], ["O", "6g", 0.0935, 0.2097, 0.2259], ["O", "6g", 0.1225, 0.5852, 0.2623], ["O", "6g", 0.2217, 0.4543, 0.7167]], "relaxed_in": "r²SCAN", "starting_structure": "a guess, made by putting other elements into another crystal's structure, and relaxing or resizing it with learned potentials"}, "ground_state": {"method": "r²SCAN", "program": "dft", "energy_above_hull_meV_per_atom": 0, "magnetic_order": "none"}, "notes_on_the_results": {"notes": ["The bands are r²SCAN's, corrected by a fit to HSE06's own levels at 36 k-points. Near the edges the fit misses a point that is left out of it by about 4 meV, on average.", "The bands have a gap of 3.42 eV, against a gap of 2.29 eV in r²SCAN with spin–orbit coupling.", "Within 0.3 eV of their bottom, the conduction bands have minima at Γ (one valley).", "A null Seebeck coefficient at one doping is where the Fermi level would lie over 0.5 eV beyond the gap, which wasn't calculated."]}, "run_times": {"this_property": ["r²SCAN+SOC single point with band energies, 4 runs (27 atoms, 36 k-points): from 29 s (bands at 6 k-points) to 77 s (bands at 27 k-points) on 16 vCPUs, summing to 3.5 min.", "Gaussian-process model of a hybrid's correction to the bands, 3 runs: 1 to 2 s each on 4 vCPUs (AMD EPYC), summing to 4 s.", "HSE06+SOC single point with band energies, 5 runs (27 atoms, 16 k-points, bands at 6 k-points, light settings): 2.1 to 3.3 min each on 32 vCPUs, summing to 13 min.", "BoltzTraP2, band interpolation and Boltzmann transport (27 atoms, 38 bands, 51 irreducible k-points): 9 s on 4 vCPUs (AMD EPYC).", "BoltzTraP2, band interpolation and search for valleys (27 atoms, 38 bands, 51 irreducible k-points): 3 s on 4 vCPUs (AMD EPYC).", "Together these used 7.8 vCPU-hours."]}}